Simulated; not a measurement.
{"formula": "Sr3In2Ge", "space_group": "Cmcm", "property": "orbital make-up of the electronic states", "method": {"name": "r²SCAN, with Löwdin's projections of the states", "program": "our DFT code", "known_error": "In our tests on 61 crystals, our DFT code and VASP agreed within 0.05 eV on a centre and 1 point on a share nine times in ten, but another choice of orbitals often changes a share by 10 to 60% of itself, and typically moves a centre by 0.1 eV, or by 0.3 for an early metal's d and 0.7 for a metal's p."}, "notes": ["Our DFT code projects the states on free atoms' orbitals, made orthogonal by Löwdin's method, and our own script averages over energy, so counts and shares are approximate.", "A shell's centre is the mean energy of the middle 80% of its filled states, over all its element's atoms, and its marks are the means around their 10% and 90% points. Its count includes its share of the bonds, so a formally empty shell has one too.", "Energies are from the Fermi level, and states are counted down to −17 eV. A shell may have gaps between its marks, so its centre is a mean and needn't be a level. Weight in a distant band can pull a mark far out, and the centre too.", "Densities of states are of both spins, and are converged to about 5%, except beside narrow peaks and in dips. Those at the Fermi level are averaged over about 0.1 eV, so beside a steep edge they take in its tail.", "The rest of the states lies in shells that aren't named, such as most elements' outer s, or in no orbital, as between the atoms. Most metals' empty p shells aren't projected on, so their neighbours' counts and shares take in part of that weight.", "The empty d shell of Sr is projected on for the shares, and not for the counts.", "The d shell of Sr is wide enough to take in part of the neighbours' states, so its weight at the Fermi level can be too high.", "These states are calculated without spin–orbit coupling, which would split In 5p."], "structure": {"cell": {"a": 4.738, "b": 12.307, "c": 13.867}, "sites": [["Sr", "4c", 0, 0.1457, 0.25], ["Sr", "8f", 0, 0.137, 0.5949], ["In", "8f", 0, 0.4264, 0.586], ["Ge", "4c", 0, 0.4358, 0.25]], "relaxed_in": "r²SCAN", "starting_structure": "a calculated one, made by putting other elements into a structure from the Materials Project or the Crystallography Open Database and relaxing it with the learned potential PET-OMat"}, "values": {"filled_shells": {"In 5s": {"electrons_per_atom": 1.5, "centre_eV": -5.07, "lower_mark_eV": -7.3, "upper_mark_eV": -2.5}, "In 5p": {"electrons_per_atom": 2.8, "centre_eV": -1.35, "lower_mark_eV": -4.8, "upper_mark_eV": -0.2}, "Ge 4s": {"electrons_per_atom": 1.6, "centre_eV": -7.82, "lower_mark_eV": -8.5, "upper_mark_eV": -4.5}, "Ge 4p": {"electrons_per_atom": 3.7, "centre_eV": -1.49, "lower_mark_eV": -4.0, "upper_mark_eV": -0.5}}, "states_at_the_fermi_level_per_eV_per_atom": 0.41, "mean_states_per_eV_per_atom_in_ranges_from_the_fermi_level": {"−1.5 to 0 eV": 0.74, "−0.3 to 0 eV": 0.57, "0 to 0.3 eV": 0.35, "0 to 1.5 eV": 0.51}, "shares_at_the_fermi_level_percent": {"In 5p": 44, "Sr 4d": 41, "Ge 4p": 9, "In 5s": 1, "the rest": 4}, "states_at_the_fermi_level_per_eV_per_atom_of_its_element": {"Sr 4d": 0.33, "In 5s": 0.017, "In 5p": 0.54, "Ge 4s": 0.002, "Ge 4p": 0.22}}, "ground_state": {"method": "r²SCAN", "program": "our DFT code", "energy_above_hull_meV_per_atom": 18, "magnetic_order": "none"}, "notes_on_the_results": {"notes": ["Within 1.5 eV of the Fermi level the density of states, per eV and atom and averaged over about 0.1 eV, is highest (0.99) at −0.60 eV. It stays above half of that from −1.78 to −0.08 eV, which reaches beyond those 1.5 eV. Within 1.5 eV of the Fermi level it is lowest (0.34) at +0.25 eV."]}, "run_times": {"this_property": ["Our DFT code, r²SCAN single point with density of states, 2 runs (12 atoms, 192 k-points, 1,125-point k-mesh for the density of states): 51 s each on 16 vCPUs (AMD EPYC).", "Of these, the runs added for the analysis of the shells (methods run: r²SCAN) used 14 vCPU-minutes.", "Of these, the runs added for the analysis of the Fermi level (methods run: r²SCAN) used 14 vCPU-minutes.", "A calculation may also rest on runs that weren't added for it."]}}